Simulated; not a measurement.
{"formula": "BiMgVO5", "space_group": "P2_1/c", "property": "point defect", "of": {"defect": "Li on Mg's site"}, "method": {"name": "DD-RSH-CAM supercell at one k-point, with the atoms held where r²SCAN left them after a search in PBEsol, and corrected for its size", "program": "VASP 6.6.1, with our DFT code for the band gap and the permittivities, and pydefect 0.10.1 for the correction", "known_error": "Four deep acceptors' levels were 0.4 to 1.2 eV deeper than measured."}, "notes": ["Charges from +3 to −1 were calculated, in a supercell of 96 atoms whose images lie 10.4 Å apart. There, at one mean-value k-point, away from Γ, VASP relaxed 15 defect structures with PBEsol, and then, with r²SCAN, the best at each charge that the defect held. A relaxation stops, often at its first step in the second functional, once it is predicted to gain under 4 meV more in the first or 8 meV in the second, and that gain is counted. One that runs out of steps may have up to 50 meV left. The size correction (after Kumagai and Oba) uses a static permittivity of 9 to 22 by axis.", "This Li has no valence electron left to give once the defect's charge is −1, so at +1 the further holes are on the host's atoms. Only the nearest neighbours are listed, so longer bonds may be left out.", "The remaining notes are on the crystal's structure and ground state.", "With spin–orbit coupling a gap in r²SCAN is usually too narrow, so it needn't be nearer the real one than the gap without."], "caution": "Some of these results are doubtful; see the notes after them.", "structure": {"cell": {"a": 5.31, "b": 11.605, "c": 7.847, "beta": 113.03}, "sites": [["Bi", "4e", 0.0656, 0.0947, 0.1796], ["Mg", "4e", 0.4491, 0.079, 0.8236], ["V", "4e", 0.1897, 0.6492, 0.9732], ["O", "4e", 0.1493, 0.1729, 0.6311], ["O", "4e", 0.2373, 0.0261, 0.9837], ["O", "4e", 0.2569, 0.5731, 0.1741], ["O", "4e", 0.2958, 0.5699, 0.8261], ["O", "4e", 0.3261, 0.7145, 0.5155]], "relaxed_in": "r²SCAN", "starting_structure": "a calculated one from the Materials Project"}, "values": {"host_band_gap_eV": 5.64, "stable_charges": [1, -1], "further_charges_may_be_stable": true, "transition_levels": [{"charges": "+1/-1", "above_valence_band_eV": 1.33, "below_conduction_band_eV": 4.31}]}, "ground_state": {"method": "r²SCAN", "program": "our DFT code", "energy_above_hull_meV_per_atom": 0, "magnetic_order": "none"}, "notes_on_the_results": {"notes": ["VASP then ran DD-RSH-CAM on four of the defect's structures and on the perfect cell, with the atoms held. Those are the states that were stable in r²SCAN or might become so, and the hybrid hasn't tested any other charge. The valence-band top is the perfect cell's highest level, moved by r²SCAN's step from its k-point to the true top, and the gap of 5.6 eV is DD-RSH-CAM's by our DFT code. These values leave out spin–orbit coupling, which narrows the ground state's gap by 0.11 eV. DD-RSH-CAM's share of exact exchange falls from 100% at short range to 24% at long range, which is the inverse of the crystal's electronic permittivity, and is half way between at 0.4 Å. Where a band edge is made of d levels whose shell isn't full, DD-RSH-CAM's gap can be far too wide: by 1 to 3 eV in the monoxides from MnO to NiO (Liu et al., 2020, J. Phys.: Condens. Matter 32, 015502). In our tests it is 0.7 eV too wide in TiO₂, whose shell is empty, and in LiCoO₂, whose cobalt has no moment, it is 6.5 eV where HSE06 gives 4.2.", "As the Fermi level rises through the gap, the defect's charge goes from +1 to −1. (+1/−1) lies 1.33 eV above the valence-band top and 4.31 eV below the conduction-band bottom. It takes more than one electron at once, but there the charge 0 lies 0.08 eV higher, so near that a negative U isn't shown.", "Counting from the valence-band top, the study from r²SCAN's energies, in HSE06's gap of 4.4 eV, has (+1/0) unsettled at 0.05 eV; (0/−1) at 0.90 eV. That puts (0/−1) 3.50 eV below HSE06's conduction-band bottom. That study's energy at a charge of 0 isn't plain r²SCAN's, whose self-interaction tends to spread a carrier. The trapped hole's energy is taken from its orbital, as calculated in the same structure without that carrier.", "At a charge of −1, it has 6 O at 2.01 to 2.25 Å, where Mg had 6 O at 2.03 to 2.14 Å. At a charge of +1, it has 6 O at 1.93 to 2.32 Å, where Mg had 6 O at 2.03 to 2.14 Å, and lies 0.3 Å off the site, and one O atom has moved 1.0 Å off its site, and two O have formed a bond of 1.46 Å.", "At a charge of +1, DD-RSH-CAM leaves a force of 1.5 eV/Å, net of any in the perfect cell, on an atom, so that state might gain up to some tenths of an eV by relaxing. With self-interaction taken out, the study in r²SCAN traps a hole 0.90 eV from the valence-band top, at a charge of 0. Methods can differ by half an eV or more on such a carrier, even on one structure.", "The remaining notes are on the crystal's structure and ground state.", "Learned potentials relaxed some other structures of this formula and put them higher, and DFT didn't calculate them, so one may still be lower.", "The ground state's band edges weren't searched for again with spin–orbit coupling, so its gap with that may be too wide.", "Without spin–orbit coupling, a wide gap in r²SCAN of an oxide of Bi is typically within about 10% of the measured edge of absorption."]}, "run_times": {"this_property": ["Our DFT code, r²SCAN DFPT permittivity and Born charges with their ground state (32 atoms, 24 k-points, further k-points of its own for the field's response): 29 s on 16 vCPUs (AMD EPYC).", "Our DFT code, RPA@r²SCAN dielectric matrix at one q-point with its ground state (32 atoms, 2 k-points, 1,857 empty bands, 150 eV screening cutoff): 80 s on 16 vCPUs (AMD EPYC).", "Our DFT code, DD-RSH-CAM single point (32 atoms, 12 k-points): 2.3 min on 16 vCPUs (AMD EPYC).", "Our DFT code, DD-RSH-CAM's screened stand-in single point with band energies (32 atoms, 12 k-points, bands at 5 k-points): 4.0 min on 16 vCPUs (AMD EPYC).", "Our DFT code, r²SCAN single point (32 atoms, 24 k-points): 20 s on 4 vCPUs (AMD EPYC).", "Our DFT code, HSE06 single point with band energies (32 atoms, 12 k-points, bands at 5 k-points): 3.6 min on 16 vCPUs (AMD EPYC).", "Our DFT code, r²SCAN single point with band energies (32 atoms, 48 k-points, bands at 4 k-points): 12 s on 16 vCPUs (AMD EPYC).", "Our DFT code, r²SCAN DFPT Γ-point phonons, permittivity and Born charges with their ground state (32 atoms, 24 k-points, further k-points of its own for the field's response): 99 s on 16 vCPUs (AMD EPYC).", "pydefect, finite-size charge corrections, 25 runs: 2 to 3 s each on 4 vCPUs (Intel Xeon), summing to 55 s.", "Its runs, timed or not, include those on the perfect crystal, and the semilocal search for the defect's structures."]}}